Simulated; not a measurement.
{"step": "CH3CHC* → CH2CHC* + H*", "face": "CsCl-type RuSi(110)", "about": "Part of a network of reactions for the thermal atomic layer deposition of RuSi on itself. The slab was cut from the crystal at rev-vdW-DF2's lattice (a = 2.931 Å), and is 6.3 Å thick, with its lowest 50% of atoms held and Ru and Si outermost. In rev-vdW-DF2 it had the lowest surface energy of 8 endings of 5 low-index faces that aren't polar, each in its smallest cell, at chemical potentials midway between those of the film's equilibria with its two neighbouring solids. In rev-vdW-DF2's tests of this slab with Cl, CO and an adatom, a finer k-mesh than the energies' moved an energy of adsorption by up to 0.03 eV (1.5%), a wider cell (where the site was the same) by 0.02 eV (1.1%), and more held layers by 0.04 eV (2.2%), where the percentages are of those energies' mean size. The film is taken to be this form of the crystal, though it may grow in another, or be amorphous.", "method": "Plane-wave PAW DFT in our DFT code. rev-vdW-DF2 made the structures and vibrations, from starts that learned potentials proposed, and r²SCAN+rVV10, optB88-vdW and RPBE are single points on those structures. optB88-vdW is close kin to rev-vdW-DF2, so their agreement shows little, and RPBE has no dispersion, so it binds large fragments too weakly. A star marks what is adsorbed. Each fragment is alone in its cell on a clean face, where a film that grows is crowded and rough. Energies are electronic, with no zero-point energy unless they say so. The slab is Ru32Si32, with its lowest 32 atoms held, in a cell of 0.97 nm² by 25 Å, with a dipole correction. Its k-mesh is 2×2 shifted for structures and 3×3 for energies, which are extrapolated from a Gaussian smearing of 0.2 eV. Each energy had a search for lower electronic states. rev-vdW-DF2's also tested for a magnet, and the other methods have spin only where it found one. Wavenumbers are with the slab held still, so by the reduced mass the stretch of a bond to one of its atoms is too low, by up to about half where that atom is much the lighter. Reactants and products are each at their lowest found, and apart, from runs that aren't among those timed here. Atoms count as bonded within 1.22 times the sum of their covalent radii plus 0.1 Å, and hollows of different stacking aren't told apart.", "search": "The learned potential PET-MAD began 18 scans and 40 guesses with the bonds half made, and refined the lowest, which it also tried at 24 other places. Another learned potential climbed from 32 copies of the lowest tops. DFT tried 3 of the lowest paths, and a lower one may exist. Moves between sites and conformers are taken to be faster than the step. One calculator jumped between all these structures, which is the likely cause of any warning on its trajectory's energy.", "known_errors": ["Against 15 barriers of small molecules on Ru, Rh, Ir and NiAl, derived from measurements (three are those of functionals that match molecular beams, one of them RPBE), the mean absolute error was 0.41 eV (46% of the mean size) in rev-vdW-DF2, 0.50 (55%) in r²SCAN+rVV10, 0.35 (39%) in optB88-vdW and 0.16 (18%) in RPBE. On average rev-vdW-DF2 put the 7 from the gas 0.56 eV (77%) too low, the 5 splittings on the surface 0.29 eV (31%) too low and the 3 recombinations 0.28 eV (22%) too high. In rev-vdW-DF2, 29 differences between them of over 0.2 eV (0.87 on average) were 58% off, and 86% had the right sign. So rev-vdW-DF2 missed our pass mark (0.2 eV and 25%, with differences under 50% off and 85% right in sign). RPBE met it. Trends between faces are barely tested. No measured case had a halogen, a precursor or a large ligand, or was on Mo or a silicide.", "A random 162 steps were searched again on PET-MAD alone, about three times as hard and from another seed. In rev-vdW-DF2 its top was over 0.1 eV lower (about 14% of a typical barrier) in 24, and that much higher in 11. Only 10 of the lower ones were converged saddles that lead to the products, and those were at most 0.5 eV lower.", "As a test of the program alone, VASP made r²SCAN+rVV10 single points on the same structures for 1099 steps of smaller fragments without spin. Its barriers differed from our DFT code's by a mean 0.004 eV (0.6% of their mean size), and by at most 0.03."], "outcome": "The top is a saddle that was converged on DFT's forces, with a negative curvature along its mode. DFT relaxations from its two sides gave the structures before and after it. Those could stop at 0.05 eV/Å, so either may be a shelf and no true minimum.", "top_above_the_reactants_eV": {"rev-vdW-DF2": 1.42, "r²SCAN+rVV10": 1.52, "optB88-vdW": 1.46, "RPBE": 1.53, "range": "0.11 eV, 7% of their mean size (0.10 eV without RPBE)"}, "reaction_energy_eV": {"rev-vdW-DF2": 0.39, "r²SCAN+rVV10": 0.36, "optB88-vdW": 0.46, "RPBE": 0.6, "range": "0.24 eV, 53% of their mean size (0.10 eV without RPBE)", "signs": "agree"}, "rates": {"about": "By transition-state theory, at kT/h over the highest in free energy of the top and the two sides, with no tunnelling, diffusion or count of equivalent paths. Where two fragments meet, a constant is per site, and is to be multiplied by both coverages. The adsorbate's atoms vibrate harmonically on a rigid slab, with imaginary modes and those under 50 cm⁻¹ raised to that, which understates the entropy of what is loosely bound.", "°C": [200, 300, 400], "forward": {"rev-vdW-DF2_zero_point_change_to_the_top_eV": -0.2, "rev-vdW-DF2_prefactor_over_the_top_at_300_°C_per_s": "5.9e+12", "log10_rate_constant_per_s": {"rev-vdW-DF2": [-0.3, 2.0, 3.7], "r²SCAN+rVV10": [-1.3, 1.2, 3.0], "optB88-vdW": [-0.7, 1.7, 3.4], "RPBE": [-1.5, 1.1, 2.9], "range": [1.2, 0.9, 0.8], "range_without_RPBE": [1.0, 0.8, 0.7]}}, "backward": {"rev-vdW-DF2_zero_point_change_to_the_top_eV": -0.08, "rev-vdW-DF2_prefactor_over_the_top_at_300_°C_per_s": "1.2e+13", "log10_rate_constant_per_s": {"rev-vdW-DF2": [2.8, 4.7, 6.0], "r²SCAN+rVV10": [1.6, 3.7, 5.1], "optB88-vdW": [3.3, 5.1, 6.3], "RPBE": [4.0, 5.6, 6.8], "range": [2.4, 1.9, 1.7], "range_without_RPBE": [1.7, 1.4, 1.2]}}}, "in_rev-vdW-DF2": {"apart": {"CH3CHC*": "C to 2 Ru and 1 Si; C to 1 Ru", "CH2CHC*": "C to 2 Ru and 1 Si; C to 1 Ru (×2)", "H*": "H to 1 Ru"}, "along_the_path": {"before": {"eV_against_the_top_on_the_structures_mesh": -1.41, "parting_C4–H5_Å": 1.1, "bonded": "C to 2 Ru and 1 Si; C to 1 Ru"}, "top": {"eV_against_the_top_on_the_structures_mesh": 0.0, "parting_C4–H5_Å": 1.73, "bonded": "C to 2 Ru and 1 Si; H to 1 Ru"}, "after": {"eV_against_the_top_on_the_structures_mesh": -0.58, "parting_C4–H5_Å": 3.45, "bonded": "C to 2 Ru and 1 Si; H to 1 Ru"}}, "at_the_top": {"bonds_to_the_slab_Å": {"C1–Si(s)": [1.84], "C1–Ru(s)": [2.08, 2.16], "H5–Ru(s)": [1.82]}, "own_bonds_Å": {"C1–C2": 1.42, "C2–H3": 1.1, "C2–C4": 1.4, "C4–H6": 1.09, "C4–H7": 1.09}, "bader_charge_e": -1.08, "bader_charges_e": {"C1": -1.04, "C2": -0.02, "H3": 0.04, "C4": -0.07, "H5": -0.09, "H6": 0.06, "H7": 0.04}, "work_function_eV": {"clean": 5.14, "with_it": 4.74}, "d_band_centre_of_the_bonded_atoms_when_clean_eV": -1.33, "largest_move_of_a_slab_atom_Å": 0.33, "wavenumbers_cm-1": "777i 80 215 275 338 392 491 606 674 701 795 894 980 1081 1172 1212 1374 1452 2985 3036 3123", "structure_Å": "C1 0.00 0.00 1.04; C2 -0.52 -0.45 2.28; H3 -0.08 -1.32 2.77; C4 -1.69 0.12 2.82; H5 -2.79 0.06 1.49; H6 -1.86 1.19 2.70; H7 -2.18 -0.35 3.67; Si(s) -1.15 0.84 -0.11; Ru(s) 1.68 0.51 -0.08; Ru(s) -0.03 -1.84 -0.10; Ru(s) -3.55 0.58 -0.08"}}, "run_times": ["a search for a fragment's poses with the learned potential PET-MAD (71 atoms): 442 s on 16 vCPUs (AMD EPYC).", "a search for a step's saddles with the learned potential PET-MAD (71 atoms): 265 s on 16 vCPUs (AMD EPYC).", "rev-vdW-DF2 search for a saddle and its ends in our DFT code, with the learned potential PET-MAD choosing the steps (71 atoms): 421 s on 16 vCPUs (AMD EPYC).", "rev-vdW-DF2 relaxation of a slab in our DFT code (64 atoms): 22 s on 16 vCPUs (AMD EPYC).", "rev-vdW-DF2 single point on a slab in our DFT code, with a search for lower electronic states, 3 runs (64 to 71 atoms): 13 to 204 s each on 16 vCPUs (AMD EPYC).", "r²SCAN+rVV10 single point on a slab in our DFT code, with a search for lower electronic states, 2 runs (64 to 71 atoms): 79 to 112 s each on 16 vCPUs (AMD EPYC).", "optB88-vdW single point on a slab in our DFT code, with a search for lower electronic states, 2 runs (64 to 71 atoms): 22 to 68 s each on 16 vCPUs (AMD EPYC).", "RPBE single point on a slab in our DFT code, with a search for lower electronic states, 2 runs (64 to 71 atoms): 19 to 23 s each on 16 vCPUs (AMD EPYC).", "searches for saddles and their ends with a learned potential, and not DFT (71 atoms): 19 s on one shared H100.", "rev-vdW-DF2 force constants of an adsorbate by finite differences in our DFT code, 2 runs (71 atoms): 258 to 269 s each on 16 vCPUs (AMD EPYC)."]}